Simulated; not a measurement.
{"formula": "Ba4CaF10", "space_group": "I4/m", "property": "dielectric response", "method": {"name": "r²SCAN perturbation theory, at 0 K", "program": "dft", "known_error": "In our tests against measurements, in r²SCAN, electronic permittivities of main-group and closed-shell compounds were typically 4% too high (65 crystals), and static ones under 20 were 4% off (85, mostly measured at room temperature)."}, "notes": ["The indices and the reflectance, at normal incidence, hold well below the gap and above the vibrations, and the polarisability is by Clausius and Mossotti's relation. A single permittivity is a mean over directions, and the single index and the reflectance follow from the mean electronic permittivity. The principal indices are listed lowest first, and the birefringence is their spread.", "Tensors have x along a and y in the plane of a and b, and a Born tensor is that of the atom at its site's listed position, with a row for each direction of the field. An element's sites are numbered in the structure's order.", "The listed frequencies are harmonic, at Γ and transverse, with each degenerate set given once. Stability away from Γ wasn't calculated.", "The remaining notes are on the crystal's structure and ground state.", "The gap of a halide in r²SCAN is typically 25 to 35% too narrow, by our tests."], "values": {"static_permittivity": 8.15, "electronic_permittivity": 2.27, "ionic_permittivity": 5.88, "refractive_index": 1.51, "principal_refractive_indices": [1.507, 1.507, 1.508], "birefringence": 0.001, "reflectance_below_the_gap": 0.041, "electronic_polarisability_Å3_per_formula_unit": 19.6, "static_permittivity_tensor": [[8.16, 0, 0], [0, 8.16, 0], [0, 0, 8.12]], "electronic_permittivity_tensor": [[2.27, 0, 0], [0, 2.27, 0], [0, 0, 2.27]], "born_charges_e": [{"site": "Ba", "mean": 2.58, "tensor": [[2.62, 0.01, 0], [0.01, 2.53, 0], [0, 0, 2.59]]}, {"site": "Ca", "mean": 2.4, "tensor": [[2.4, 0.01, 0], [-0.01, 2.4, 0], [0, 0, 2.41]]}, {"site": "F1", "mean": -1.3, "tensor": [[-1.3, 0, 0], [0, -1.3, 0], [0, 0, -1.29]]}, {"site": "F2", "mean": -1.27, "tensor": [[-1.29, 0.01, 0], [0.02, -1.24, 0.03], [0.01, 0.04, -1.27]]}], "infrared_active_frequencies_cm-1": [106, 156, 177, 181, 188, 189, 190, 225, 253, 272, 323], "permittivity_that_each_adds": [0.01, 0.08, 1.6, 0.15, 0.96, 2.0, 0.63, 0.21, 0.12, 0.11, 0.0], "other_optical_frequencies_cm-1": [90, 90, 108, 108, 124, 138, 141, 155, 177, 177, 179, 198, 217, 252, 260, 261, 266, 274, 316, 320], "highest_polar_longitudinal_frequency_cm-1": 365}, "structure": {"cell": {"a": 9.548, "c": 6.061}, "sites": [["Ba", "8h", 0.2044, 0.3981, 0], ["Ca", "2a", 0, 0, 0], ["F", "4d", 0, 0.5, 0.25], ["F", "16i", 0.0938, 0.1874, 0.2326]], "relaxed_in": "r²SCAN", "starting_structure": "a calculated one from the Alexandria database"}, "ground_state": {"method": "r²SCAN", "program": "dft", "energy_above_hull_meV_per_atom": 31, "magnetic_order": "none"}, "notes_on_the_results": {"notes": ["Of the 5.88 that the ions add to the mean permittivity, 2.00 comes from the vibration at 189 cm⁻¹ (kinetic energy 54% Ca and 42% F), 1.60 from that at 177 cm⁻¹ (47% F, 34% Ba and 19% Ca) and 0.96 from that at 188 cm⁻¹ (52% Ca and 47% F). The polar vibrations' mean frequency, weighted by what each adds and taken over inverse squares, is 188 cm⁻¹.", "The lowest optical vibration's kinetic energy is 95% Ba, and the highest one's 96% F.", "The structure's symmetry forbids piezoelectricity."]}, "run_times": {"this_property": ["r²SCAN DFPT Γ-point phonons, permittivity and Born charges with their ground state (15 atoms, 32 k-points, further k-points of its own for the field's response): 31 s on 16 vCPUs (AMD EPYC)."]}}